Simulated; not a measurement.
{"step": "W(CH3)6* → W(CH3)5* + CH3*", "covered_by": "CH3*, 6 in the cell, or 4.8 a nm²", "face": "tetragonal WSi₂(112)", "about": "Part of a network of reactions for the thermal atomic layer deposition of WSi2 on itself. The slab was cut from the crystal at rev-vdW-DF2's lattice (a = 3.226, c = 7.858 Å), and is 8.4 Å thick, with its lowest 57% of atoms held and Si outermost. In rev-vdW-DF2 it had the lowest surface energy of 19 endings of 9 low-index faces that aren't polar, each in its smallest cell, at chemical potentials midway between those of the film's equilibria with its two neighbouring solids. In rev-vdW-DF2's tests of this slab with Cl, CO and an adatom, a finer k-mesh than the energies' moved an energy of adsorption by up to 0.005 eV (0.3%), a wider cell (where the site was the same) by 0.04 eV (2.4%), and more held layers by 0.09 eV (5.5%), where the percentages are of those energies' mean size. Its outer atoms shift off their symmetric places, in patterns that lie within 0.02 eV a cell of one another. The film is taken to be this form of the crystal, though it may grow in another, or be amorphous.", "method": "Plane-wave PAW DFT in our DFT code. rev-vdW-DF2 made the structures and vibrations, from starts that learned potentials proposed, and r²SCAN+rVV10, optB88-vdW and RPBE are single points on those structures. optB88-vdW is close kin to rev-vdW-DF2, so their agreement shows little. RPBE has no dispersion, so it binds large fragments too weakly, to the slab and to each other. A star marks what is adsorbed. Energies are electronic, with no zero-point energy unless they say so. PET-MAD ran with D3 dispersion. The slab is W24Si60, with its lowest 48 atoms held, in a cell of 1.24 nm² by 30 Å, with a dipole correction. Its k-mesh is 2×2 shifted for structures and 3×3 for energies, which are extrapolated from a Gaussian smearing of 0.2 eV. Each energy had a search for lower electronic states. rev-vdW-DF2's also tested for a magnet, and the other methods have spin only where it found one. In a bond or a structure the slab's atoms are marked (s) and the layer's (l), and z is from the slab's highest atom under the layer alone. Atoms count as bonded within 1.22 times the sum of their covalent radii plus 0.1 Å, and hollows of different stacking aren't told apart. Wavenumbers are with the slab held still, so by the reduced mass the stretch of a bond to one of its atoms is too low, by up to about half where that atom is much the lighter. The layer is held still too, so the stretch of a heavy atom's bond to one of its light atoms can be several times too low. The layer's copies are spectators, and whatever the equation names is added to them. Every structure has that same count, which stay whole on the slab but are arranged anew, and its energy is taken against the layer alone, as its own search arranged it, which needn't be the lowest way. What is added can squeeze the spectators into the rest of a small cell, which can cost more than on a wide face at this coverage. Only a metal atom that is added, bare or in a complex, may bond to spectators, and not if one of its ligands is their like. Any other bond to one counts as another species, and so as another step. Whether such a layer would form, or last at a process's temperature, isn't tested here. Each reactant and product is at its lowest found, in a cell of its own with the whole layer. But W(CH3)6* was sought by landing the free molecule, so a lower form may lie behind a barrier. A path may pass through such a form, and the values still count from the given one.", "the_layer_alone_in_rev-vdW-DF2": {"copies_by_their_bonds": {"C to 1 Si": 6}}, "search": "The learned potential PET-MAD began 18 scans and 40 guesses with the bonds half made, tried tops in 96 further arrangements of the spectators, and refined the lowest. DFT tried 3 of its lowest paths, and a lower one may exist. Moves between sites, of the spectators too, are taken to be faster than the step.", "known_errors": ["Against 15 barriers of small molecules on Ru, Rh, Ir and NiAl, derived from measurements (three are those of functionals that match molecular beams, one of them RPBE), the mean absolute error was 0.41 eV (46% of the mean size) in rev-vdW-DF2, 0.50 (55%) in r²SCAN+rVV10, 0.35 (39%) in optB88-vdW and 0.16 (18%) in RPBE. On average rev-vdW-DF2 put the 7 from the gas 0.56 eV (77%) too low, the 5 splittings on the surface 0.29 eV (31%) too low and the 3 recombinations 0.28 eV (22%) too high. In rev-vdW-DF2, 29 differences between them of over 0.2 eV (0.87 on average) were 58% off, and 86% had the right sign. So rev-vdW-DF2 missed our pass mark (0.2 eV and 25%, with differences under 50% off and 85% right in sign). RPBE met it. Trends between faces are barely tested. No measured case had a halogen, a precursor or a large ligand, or was on Mo or a silicide.", "In all 26 whole reactions that were checked against tabulated enthalpies (of metal halides, carbonyls and RuO₄), all four methods put the way from the gaseous precursor to the film too far uphill, by a mean 1.6 to 1.9 eV a molecule (47% to 57% of the mean size). Their spread doesn't show this error, and how it's shared among the steps is unknown.", "That check is of clean faces. Among spectators only two values were checked, water's binding among O on Ru and CO's barrier to burning among O on Rh (with 0.44 of a layer, against the measured 0.5), and the mean absolute error was 0.18 eV (20% of the mean size) in rev-vdW-DF2, 0.33 (37%) in r²SCAN+rVV10, 0.18 (21%) in optB88-vdW and 0.27 (30%) in RPBE. These are too few for a pass.", "A lower arrangement may exist. A fragment that is no step's reactant has seldom had such a start.", "Of 161 random states and tops on covered faces, a search twice as long from another seed found one lower by over 0.1 eV for 29 (18%), by 1.12 eV at most, and only a higher one for 25. It found one for 1 of the 2 that had none.", "In 14 random cases with no spin in the narrower cells, VASP's r²SCAN+rVV10 gave the saddles' heights over their two ends within 0.008 eV of this program's on average (1.0% of their mean size), and 0.04 eV at worst."], "outcome": "The top is a saddle that was converged on DFT's forces, with a negative curvature along its mode. DFT relaxations from its two sides gave the structures before and after it. Those could stop at 0.05 eV/Å, so either may be a shelf and no true minimum.", "top_above_the_reactants_eV": {"covered": {"rev-vdW-DF2": 1.13, "r²SCAN+rVV10": 1.23, "optB88-vdW": 1.07, "RPBE": 1.99, "range": "0.92 eV, 68% of their mean size (0.16 eV without RPBE)"}, "clean": {"rev-vdW-DF2": 0.11, "r²SCAN+rVV10": 0.05, "optB88-vdW": 0.17, "RPBE": 0.04}}, "top_above_the_free_molecule_eV": {"covered": {"rev-vdW-DF2": 0.78, "r²SCAN+rVV10": 0.85, "optB88-vdW": 0.57, "RPBE": 2.15, "range": "1.58 eV, 145% of their mean size (0.28 eV without RPBE)", "signs": "agree"}, "clean": {"rev-vdW-DF2": -0.48, "r²SCAN+rVV10": -0.55, "optB88-vdW": -0.56, "RPBE": 0.41}}, "rise_of_the_top_from_the_clean_face_eV": {"rev-vdW-DF2": 1.26, "r²SCAN+rVV10": 1.4, "optB88-vdW": 1.13, "RPBE": 1.73, "range": "0.60 eV, 43% of their mean size (0.27 eV without RPBE)", "signs": "agree"}, "rates": {"about": "By transition-state theory, at kT/h over the highest in free energy of the top and the two sides, with no tunnelling, diffusion or count of equivalent paths. Where two fragments meet, a constant is per site, and is to be multiplied by both coverages. The adsorbate's atoms vibrate harmonically on a rigid slab, with imaginary modes and those under 50 cm⁻¹ raised to that, which understates the entropy of what is loosely bound. They leave out the layer's own vibrations and the entropy of its arrangements. The products apart have no energy here, so no rise to them is counted.", "°C": [200, 300, 400], "forward": {"rev-vdW-DF2_zero_point_change_to_the_top_eV": -0.04, "rev-vdW-DF2_prefactor_over_the_top_at_300_°C_per_s": "1.6e+12", "log10_rate_constant_per_s": {"rev-vdW-DF2": [0.5, 2.6, 4.0], "r²SCAN+rVV10": [-0.6, 1.7, 3.3], "optB88-vdW": [1.2, 3.1, 4.5], "RPBE": [-8.6, -4.9, -2.4], "range": [9.8, 8.0, 6.9], "range_without_RPBE": [1.8, 1.4, 1.2]}}, "from_the_gas": {"about": "Of an ideal gas that is trapped at every collision, and then either leaves or takes this step, on 15 sites a nm². It assumes a free way to where the path begins, which may be a ready hole in the layer, so the real chance may be orders of magnitude lower.", "collisions_per_site_and_s_at_10_Pa": [4900.0, 4400.0, 4100.0], "log10_chance_per_collision_if_the_way_in_is_free": {"rev-vdW-DF2": [-13.0, -11.4, -10.2], "r²SCAN+rVV10": [-13.7, -12.0, -10.7], "optB88-vdW": [-10.7, -9.5, -8.6], "RPBE": [-27.6, -23.4, -20.5], "range": [16.9, 13.9, 11.9], "range_without_RPBE": [3.0, 2.5, 2.1]}}}, "in_rev-vdW-DF2": {"apart": {"W(CH3)6*": "it lies clear of the slab", "CH3*": "C to 1 Si"}, "along_the_path": {"before": {"eV_against_the_top_on_the_structures_mesh": -0.25, "parting_W1–C18_Å": 2.18, "bonded": "no bond to the slab"}, "top": {"eV_against_the_top_on_the_structures_mesh": 0.0, "parting_W1–C18_Å": 2.37, "bonded": "C to 1 Si"}, "after": {"eV_against_the_top_on_the_structures_mesh": -0.71, "parting_W1–C18_Å": 4.33, "bonded": "C to 1 Si"}}, "at_the_top": {"bonds_to_the_slab_Å": {"C18–Si(s)": [2.3]}, "own_bonds_Å": {"W1–C2": 2.18, "W1–C6": 2.16, "W1–C10": 2.12, "W1–C14": 2.13, "W1–C18": 2.37, "W1–C22": 2.13}, "bader_charge_e": -0.08, "bader_charges_e": {"W1": 1.95, "C2": -0.29, "C6": -0.3, "C10": -0.41, "C14": -0.36, "C18": -0.48, "C22": -0.36}, "work_function_eV": {"the_layer_alone": 4.12, "with_it": 3.88}, "moment_of_the_cell_μB": 0.25, "wavenumbers_cm-1": "412i 27 35 52 59 75 93 125 144 167 185 201 207 217 228 244 268 296 319 334 362 378 443 471 478 495 529 552 597 624 649 660 665 686 714 734 771 782 851 886 1163 1165 1173 1177 1199 1291 1348 1362 1368 1374 1377 1384 1390 1393 1400 1416 1422 2884 2890 2903 2910 2914 2948 2955 2971 2985 2990 2991 3008 3009 3016 3030 3043 3112 3174", "to_the_nearest_spectators_Å": ["H19–H(l) 2.08", "H13–H(l) 2.16", "H11–H(l) 2.17"], "structure_Å": "W1 0.00 0.00 4.48; C2 -2.08 0.59 4.19; H3 -2.17 1.67 3.96; H4 -2.52 0.42 5.18; H5 -2.66 0.02 3.45; C6 -0.95 -1.94 4.50; H7 -0.14 -2.61 4.15; H8 -1.22 -2.26 5.52; H9 -1.82 -2.07 3.85; C10 1.87 0.39 3.57; H11 1.96 0.73 2.53; H12 2.37 1.12 4.23; H13 2.42 -0.57 3.67; C14 0.82 -0.88 6.24; H15 1.68 -0.26 6.55; H16 1.16 -1.91 6.11; H17 0.09 -0.86 7.06; C18 -0.41 -0.38 2.18; H19 -0.39 0.72 2.16; H20 -1.36 -0.89 2.09; H21 0.51 -0.94 1.96; C22 -0.17 1.78 5.65; H23 -0.30 2.62 4.95; H24 -0.98 1.80 6.38; H25 0.79 1.92 6.18; Si(s) -0.41 -0.06 -0.10; H(l) -1.27 2.52 1.59; H(l) 2.76 -1.89 1.99; H(l) 2.37 2.86 2.48"}}, "notes": ["In RPBE the reactant lies above the free molecule at this structure, so barriers and rates from that state mean little there."], "run_times": ["a search for a fragment's layers with the learned potential PET-MAD (156 atoms): 7,983 s on 16 vCPUs (AMD EPYC).", "anneals by molecular dynamics, and relaxations with a learned potential, and not DFT (108 atoms): 103 s on one shared H100.", "relaxations with a learned potential, and not DFT (108 atoms): 1 s on one shared H100.", "rev-vdW-DF2 relaxation of a slab in our DFT code, 2 runs (108 atoms): 118 to 119 s each on 16 vCPUs (AMD EPYC).", "rev-vdW-DF2 single point on a slab in our DFT code, with a search for lower electronic states, 3 runs (108 atoms): 25 to 310 s each on 16 vCPUs (AMD EPYC).", "a search for a fragment's poses with the learned potential PET-MAD (109 atoms): 964 s on 16 vCPUs (AMD EPYC).", "a search for a step's saddles with the learned potential PET-MAD, 2 runs (109 to 133 atoms): 1,979 to 3,710 s each on 16 vCPUs (AMD EPYC).", "a search for a fragment's poses among spectators with the learned potential PET-MAD (133 atoms): 1,288 s on 16 vCPUs (Intel Xeon).", "rev-vdW-DF2 search for a saddle and its ends in our DFT code, with the learned potential PET-MAD choosing the steps (133 atoms): 2,011 s on 16 vCPUs (AMD EPYC).", "r²SCAN+rVV10 single point on a slab in our DFT code, with a search for lower electronic states (108 atoms): 475 s on 16 vCPUs (Intel Xeon).", "optB88-vdW single point on a slab in our DFT code, with a search for lower electronic states (108 atoms): 44 s on 16 vCPUs (AMD EPYC).", "RPBE single point on a slab in our DFT code, with a search for lower electronic states (108 atoms): 70 s on 16 vCPUs (Intel Xeon).", "rev-vdW-DF2 single point on a slab in our DFT code, with a search for lower electronic states (133 atoms): 199 s on 32 vCPUs (Intel Xeon).", "r²SCAN+rVV10 single point on a slab in our DFT code, with a search for lower electronic states (133 atoms): 396 s on 32 vCPUs (AMD EPYC).", "optB88-vdW single point on a slab in our DFT code, with a search for lower electronic states (133 atoms): 180 s on 32 vCPUs (Intel Xeon).", "RPBE single point on a slab in our DFT code, with a search for lower electronic states (133 atoms): 106 s on 32 vCPUs (AMD EPYC).", "rev-vdW-DF2 force constants of an adsorbate by finite differences in our DFT code, 5 runs (133 atoms): 860 to 1,837 s each on 16 vCPUs (AMD EPYC, Intel Xeon)."]}